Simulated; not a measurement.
{"series": "on several surfaces: Sn(iPr)(NMe₂)₃ binds at X–H and loses NMe₂ as HNMe₂", "what_changes": "the surface", "about": "These values are gathered from the members' own records, and the series may have further members that aren't given here. A pair of members is compared in the methods that have both. The methods disagree on it if two put it in opposite orders, each by more than any stated margin, and it's otherwise too close to tell if one is within that margin. Signs are counted likewise. A percentage is null where the mean size is within the margin. Agreement between methods doesn't show that they're right.", "quantities": [{"quantity": "the barrier from the lowest earlier minimum on the surface to the saddle, in eV", "methods_and_checks": [{"for": ["Si(100)-(2×1), with one H on each dimer atom"], "about": "Plane-wave PAW DFT on slabs in VASP 6.6.1, with no zero-point terms. A learned potential proposed the structures, r²SCAN+rVV10 converged them, and any other method is a single point on those. This sort of step hasn't been checked against measurements. Where 17 of our saddles' energies from the gas were set against experiments, mostly for small molecules on silicon and metals, r²SCAN+rVV10 was off by 0.38 eV on average (70% of their mean size), and too low in 16. On the same structures the error was 0.30 eV (55%) in rev-vdW-DF2, 0.28 eV (51%) in RPBE. These checks, and any counts of repeated searches, are from calculations in our DFT code, another code. On our DFT code's structures for 81 cases, VASP's barriers and energies differed from that code's by a mean 0.016 eV in r²SCAN+rVV10 (1.4% of their mean size), by 0.009 eV or less in HSE06-D3(BJ) and RPBE (under 1%), and by 0.031 eV in rev-vdW-DF2 (3%). In the 38 quickest of 64 cases that were repeated whole, r²SCAN+rVV10's values differed by a median 0.013 eV (1%). But three of those searches ended with another path or site, and had values up to fourfold, or 1.5 eV, apart. RPBE has no dispersion term, so can put a state that dispersion binds, as it does a large adsorbed molecule, far too high. The methods' agreement is therefore also counted without it. A value “on a cluster” is a hybrid's on the slab, corrected to the named method on a cluster that is cut from it, and so isn't independent of that hybrid's."}, {"for": ["amorphous InGaZnO₄ with 6.9 OH per nm²", "hydroxylated α-Al₂O₃(0001), with 15.3 bridging OH per nm²"], "about": "Plane-wave PAW DFT on slabs in VASP 6.6.1, with no zero-point terms. A learned potential proposed the structures, r²SCAN+rVV10 converged them, and any other method is a single point on those. This sort of step missed our check against measurements. Against 4 measured apparent activation energies, of silanes with silica's OH and of water with Al–CH₃, with zero-point terms added, r²SCAN+rVV10 was off by 0.27 eV on average (31% of their mean size), and too low in 2. On the same structures the error was 0.26 eV (30%) in HSE06-D3(BJ), 0.28 eV (33%) in rev-vdW-DF2, 0.48 eV (56%) in RPBE. Of 5 differences over 0.3 eV between those cases, r²SCAN+rVV10 had the right sign in 3, and was off by 0.45 eV (55%) on average. One reference was measured in supercritical CO₂, and one is our slope through two measured rates. No barrier of a metal precursor, or on a nitride, was checked. As a rough test of energies, one molecule's ligand exchanges in r²SCAN+rVV10 released this share of a whole cycle's measured heat, which includes the film's condensation: 72% for Al₂O₃. These checks, and any counts of repeated searches, are from calculations in our DFT code, another code. On our DFT code's structures for 81 cases, VASP's barriers and energies differed from that code's by a mean 0.016 eV in r²SCAN+rVV10 (1.4% of their mean size), by 0.009 eV or less in HSE06-D3(BJ) and RPBE (under 1%), and by 0.031 eV in rev-vdW-DF2 (3%). In the 38 quickest of 64 cases that were repeated whole, r²SCAN+rVV10's values differed by a median 0.013 eV (1%). But three of those searches ended with another path or site, and had values up to fourfold, or 1.5 eV, apart. RPBE has no dispersion term, so can put a state that dispersion binds, as it does a large adsorbed molecule, far too high. The methods' agreement is therefore also counted without it."}, {"for": ["α-cristobalite SiO₂(101) with 4.9 single silanols per nm²", "β-Si₃N₄(0001) with 6.0 NH₂ and 6.0 NH per nm²"], "about": "Plane-wave PAW DFT on slabs in VASP 6.6.1, with no zero-point terms. A learned potential proposed the structures, r²SCAN+rVV10 converged them, and any other method is a single point on those. This sort of step missed our check against measurements. Against 4 measured apparent activation energies, of silanes with silica's OH and of water with Al–CH₃, with zero-point terms added, r²SCAN+rVV10 was off by 0.27 eV on average (31% of their mean size), and too low in 2. On the same structures the error was 0.26 eV (30%) in HSE06-D3(BJ), 0.28 eV (33%) in rev-vdW-DF2, 0.48 eV (56%) in RPBE. Of 5 differences over 0.3 eV between those cases, r²SCAN+rVV10 had the right sign in 3, and was off by 0.45 eV (55%) on average. One reference was measured in supercritical CO₂, and one is our slope through two measured rates. No barrier of a metal precursor, or on a nitride, was checked. As a rough test of energies, one molecule's ligand exchanges in r²SCAN+rVV10 released this share of a whole cycle's measured heat, which includes the film's condensation: 72% for Al₂O₃. These checks, and any counts of repeated searches, are from calculations in our DFT code, another code. On our DFT code's structures for 81 cases, VASP's barriers and energies differed from that code's by a mean 0.016 eV in r²SCAN+rVV10 (1.4% of their mean size), by 0.009 eV or less in HSE06-D3(BJ) and RPBE (under 1%), and by 0.031 eV in rev-vdW-DF2 (3%). In the 38 quickest of 64 cases that were repeated whole, r²SCAN+rVV10's values differed by a median 0.013 eV (1%). But three of those searches ended with another path or site, and had values up to fourfold, or 1.5 eV, apart. RPBE has no dispersion term, so can put a state that dispersion binds, as it does a large adsorbed molecule, far too high. The methods' agreement is therefore also counted without it. A value “on a cluster” is a hybrid's on the slab, corrected to the named method on a cluster that is cut from it, and so isn't independent of that hybrid's."}], "members": [{"member": "Si(100)-(2×1), with one H on each dimer atom", "note": "Its own record lists a doubt.", "r²SCAN+rVV10": 0.34, "HSE06-D3(BJ)": 0.38, "rev-vdW-DF2": 0.3, "RPBE": 0.34, "ωB97M-V on a cluster": 0.6}, {"member": "amorphous InGaZnO₄ with 6.9 OH per nm²", "note": "Its own record lists a doubt. It lies at whichever site of one amorphous patch its own search chose, so a difference from another member can be that of their sites.", "r²SCAN+rVV10": 0.13, "HSE06-D3(BJ)": 0.24, "rev-vdW-DF2": 0.14, "RPBE": 0.28}, {"member": "hydroxylated α-Al₂O₃(0001), with 15.3 bridging OH per nm²", "note": "Its own record lists a doubt. Its saddle is very loose, or another motion's.", "r²SCAN+rVV10": 0.71, "HSE06-D3(BJ)": 0.77, "rev-vdW-DF2": 0.62, "RPBE": 0.94}, {"member": "α-cristobalite SiO₂(101) with 4.9 single silanols per nm²", "note": "A path with no barrier was found."}, {"member": "β-Si₃N₄(0001) with 6.0 NH₂ and 6.0 NH per nm²", "note": "Its own record lists a doubt.", "r²SCAN+rVV10": 1.07, "HSE06-D3(BJ)": 1.12, "rev-vdW-DF2": 1.08, "RPBE": 1.66, "ωB97M-V on a cluster": 1.19}], "agreement": {"margin": 0.03, "all methods but RPBE and ωB97M-V on a cluster": {"on_each_member's_sign": {"agree": 4, "disagree": 0}, "on_each_pair's_order": {"agree": 6, "disagree": 0}}, "all methods": {"on_each_member's_sign": {"agree": 4, "disagree": 0}, "on_each_pair's_order": {"agree": 6, "disagree": 0}}, "HSE06-D3(BJ) against r²SCAN+rVV10": {"on_each_member's_sign": {"agree": 4, "disagree": 0}, "on_each_pair's_order": {"agree": 6, "disagree": 0}, "mean_difference": 0.065, "mean_absolute_difference_as_percent_of_the_mean_size": 11.6, "mean_absolute_difference_in_changes_between_members_as_percent_of_their_mean_size": 6.9}, "rev-vdW-DF2 against r²SCAN+rVV10": {"on_each_member's_sign": {"agree": 4, "disagree": 0}, "on_each_pair's_order": {"agree": 6, "disagree": 0}, "mean_difference": -0.0275, "mean_absolute_difference_as_percent_of_the_mean_size": 6.7, "mean_absolute_difference_in_changes_between_members_as_percent_of_their_mean_size": 11.0}, "RPBE against r²SCAN+rVV10": {"on_each_member's_sign": {"agree": 4, "disagree": 0}, "on_each_pair's_order": {"agree": 6, "disagree": 0}, "mean_difference": 0.242, "mean_absolute_difference_as_percent_of_the_mean_size": 43.1, "mean_absolute_difference_in_changes_between_members_as_percent_of_their_mean_size": 58.0}, "ωB97M-V on a cluster against r²SCAN+rVV10": {"on_each_member's_sign": {"agree": 2, "disagree": 0}, "on_each_pair's_order": {"agree": 1, "disagree": 0}, "mean_difference": 0.19, "mean_absolute_difference_as_percent_of_the_mean_size": 27.0, "mean_absolute_difference_in_changes_between_members_as_percent_of_their_mean_size": 19.2}}}, {"quantity": "the largest rise on the whole way from the reactants to the products, any desorption included, in eV", "methods_and_checks": [{"for": ["Si(100)-(2×1), with one H on each dimer atom"], "about": "Plane-wave PAW DFT on slabs in VASP 6.6.1, with no zero-point terms. A learned potential proposed the structures, r²SCAN+rVV10 converged them, and any other method is a single point on those. This sort of step hasn't been checked against measurements. Where 17 of our saddles' energies from the gas were set against experiments, mostly for small molecules on silicon and metals, r²SCAN+rVV10 was off by 0.38 eV on average (70% of their mean size), and too low in 16. On the same structures the error was 0.30 eV (55%) in rev-vdW-DF2, 0.28 eV (51%) in RPBE. These checks, and any counts of repeated searches, are from calculations in our DFT code, another code. On our DFT code's structures for 81 cases, VASP's barriers and energies differed from that code's by a mean 0.016 eV in r²SCAN+rVV10 (1.4% of their mean size), by 0.009 eV or less in HSE06-D3(BJ) and RPBE (under 1%), and by 0.031 eV in rev-vdW-DF2 (3%). In the 38 quickest of 64 cases that were repeated whole, r²SCAN+rVV10's values differed by a median 0.013 eV (1%). But three of those searches ended with another path or site, and had values up to fourfold, or 1.5 eV, apart. RPBE has no dispersion term, so can put a state that dispersion binds, as it does a large adsorbed molecule, far too high. The methods' agreement is therefore also counted without it. A value “on a cluster” is a hybrid's on the slab, corrected to the named method on a cluster that is cut from it, and so isn't independent of that hybrid's."}, {"for": ["amorphous InGaZnO₄ with 6.9 OH per nm²", "hydroxylated α-Al₂O₃(0001), with 15.3 bridging OH per nm²"], "about": "Plane-wave PAW DFT on slabs in VASP 6.6.1, with no zero-point terms. A learned potential proposed the structures, r²SCAN+rVV10 converged them, and any other method is a single point on those. This sort of step missed our check against measurements. Against 4 measured apparent activation energies, of silanes with silica's OH and of water with Al–CH₃, with zero-point terms added, r²SCAN+rVV10 was off by 0.27 eV on average (31% of their mean size), and too low in 2. On the same structures the error was 0.26 eV (30%) in HSE06-D3(BJ), 0.28 eV (33%) in rev-vdW-DF2, 0.48 eV (56%) in RPBE. Of 5 differences over 0.3 eV between those cases, r²SCAN+rVV10 had the right sign in 3, and was off by 0.45 eV (55%) on average. One reference was measured in supercritical CO₂, and one is our slope through two measured rates. No barrier of a metal precursor, or on a nitride, was checked. As a rough test of energies, one molecule's ligand exchanges in r²SCAN+rVV10 released this share of a whole cycle's measured heat, which includes the film's condensation: 72% for Al₂O₃. These checks, and any counts of repeated searches, are from calculations in our DFT code, another code. On our DFT code's structures for 81 cases, VASP's barriers and energies differed from that code's by a mean 0.016 eV in r²SCAN+rVV10 (1.4% of their mean size), by 0.009 eV or less in HSE06-D3(BJ) and RPBE (under 1%), and by 0.031 eV in rev-vdW-DF2 (3%). In the 38 quickest of 64 cases that were repeated whole, r²SCAN+rVV10's values differed by a median 0.013 eV (1%). But three of those searches ended with another path or site, and had values up to fourfold, or 1.5 eV, apart. RPBE has no dispersion term, so can put a state that dispersion binds, as it does a large adsorbed molecule, far too high. The methods' agreement is therefore also counted without it."}, {"for": ["α-cristobalite SiO₂(101) with 4.9 single silanols per nm²", "β-Si₃N₄(0001) with 6.0 NH₂ and 6.0 NH per nm²"], "about": "Plane-wave PAW DFT on slabs in VASP 6.6.1, with no zero-point terms. A learned potential proposed the structures, r²SCAN+rVV10 converged them, and any other method is a single point on those. This sort of step missed our check against measurements. Against 4 measured apparent activation energies, of silanes with silica's OH and of water with Al–CH₃, with zero-point terms added, r²SCAN+rVV10 was off by 0.27 eV on average (31% of their mean size), and too low in 2. On the same structures the error was 0.26 eV (30%) in HSE06-D3(BJ), 0.28 eV (33%) in rev-vdW-DF2, 0.48 eV (56%) in RPBE. Of 5 differences over 0.3 eV between those cases, r²SCAN+rVV10 had the right sign in 3, and was off by 0.45 eV (55%) on average. One reference was measured in supercritical CO₂, and one is our slope through two measured rates. No barrier of a metal precursor, or on a nitride, was checked. As a rough test of energies, one molecule's ligand exchanges in r²SCAN+rVV10 released this share of a whole cycle's measured heat, which includes the film's condensation: 72% for Al₂O₃. These checks, and any counts of repeated searches, are from calculations in our DFT code, another code. On our DFT code's structures for 81 cases, VASP's barriers and energies differed from that code's by a mean 0.016 eV in r²SCAN+rVV10 (1.4% of their mean size), by 0.009 eV or less in HSE06-D3(BJ) and RPBE (under 1%), and by 0.031 eV in rev-vdW-DF2 (3%). In the 38 quickest of 64 cases that were repeated whole, r²SCAN+rVV10's values differed by a median 0.013 eV (1%). But three of those searches ended with another path or site, and had values up to fourfold, or 1.5 eV, apart. RPBE has no dispersion term, so can put a state that dispersion binds, as it does a large adsorbed molecule, far too high. The methods' agreement is therefore also counted without it. A value “on a cluster” is a hybrid's on the slab, corrected to the named method on a cluster that is cut from it, and so isn't independent of that hybrid's."}], "members": [{"member": "Si(100)-(2×1), with one H on each dimer atom", "note": "Its own record lists a doubt.", "r²SCAN+rVV10": 0.34, "HSE06-D3(BJ)": 0.38, "rev-vdW-DF2": 0.3, "RPBE": 1.16, "ωB97M-V on a cluster": 0.6}, {"member": "amorphous InGaZnO₄ with 6.9 OH per nm²", "note": "Its own record lists a doubt. It lies at whichever site of one amorphous patch its own search chose, so a difference from another member can be that of their sites.", "r²SCAN+rVV10": 0.57, "HSE06-D3(BJ)": 0.59, "rev-vdW-DF2": 0.52, "RPBE": 1.05}, {"member": "hydroxylated α-Al₂O₃(0001), with 15.3 bridging OH per nm²", "note": "Its own record lists a doubt. Its saddle is very loose, or another motion's.", "r²SCAN+rVV10": 0.71, "HSE06-D3(BJ)": 0.77, "rev-vdW-DF2": 0.62, "RPBE": 1.85}, {"member": "α-cristobalite SiO₂(101) with 4.9 single silanols per nm²", "note": "A path with no barrier was found. The rise from the adsorbed complex is unknown."}, {"member": "β-Si₃N₄(0001) with 6.0 NH₂ and 6.0 NH per nm²", "note": "Its own record lists a doubt.", "r²SCAN+rVV10": 1.07, "HSE06-D3(BJ)": 1.12, "rev-vdW-DF2": 1.08, "RPBE": 2.15, "ωB97M-V on a cluster": 1.19}], "agreement": {"margin": 0.03, "all methods but RPBE and ωB97M-V on a cluster": {"on_each_member's_sign": {"agree": 4, "disagree": 0}, "on_each_pair's_order": {"agree": 6, "disagree": 0}}, "all methods": {"on_each_member's_sign": {"agree": 4, "disagree": 0}, "on_each_pair's_order": {"agree": 5, "disagree": 1}}, "HSE06-D3(BJ) against r²SCAN+rVV10": {"on_each_member's_sign": {"agree": 4, "disagree": 0}, "on_each_pair's_order": {"agree": 6, "disagree": 0}, "mean_difference": 0.0425, "mean_absolute_difference_as_percent_of_the_mean_size": 6.3, "mean_absolute_difference_in_changes_between_members_as_percent_of_their_mean_size": 5.6}, "rev-vdW-DF2 against r²SCAN+rVV10": {"on_each_member's_sign": {"agree": 4, "disagree": 0}, "on_each_pair's_order": {"agree": 6, "disagree": 0}, "mean_difference": -0.0425, "mean_absolute_difference_as_percent_of_the_mean_size": 7.1, "mean_absolute_difference_in_changes_between_members_as_percent_of_their_mean_size": 13.3}, "RPBE against r²SCAN+rVV10": {"on_each_member's_sign": {"agree": 4, "disagree": 0}, "on_each_pair's_order": {"agree": 5, "disagree": 1}, "mean_difference": 0.88, "mean_absolute_difference_as_percent_of_the_mean_size": 130.9, "mean_absolute_difference_in_changes_between_members_as_percent_of_their_mean_size": 96.1}, "ωB97M-V on a cluster against r²SCAN+rVV10": {"on_each_member's_sign": {"agree": 2, "disagree": 0}, "on_each_pair's_order": {"agree": 1, "disagree": 0}, "mean_difference": 0.19, "mean_absolute_difference_as_percent_of_the_mean_size": 27.0, "mean_absolute_difference_in_changes_between_members_as_percent_of_their_mean_size": 19.2}}}, {"quantity": "the saddle's energy from the gas, in eV", "methods_and_checks": [{"for": ["Si(100)-(2×1), with one H on each dimer atom"], "about": "Plane-wave PAW DFT on slabs in VASP 6.6.1, with no zero-point terms. A learned potential proposed the structures, r²SCAN+rVV10 converged them, and any other method is a single point on those. This sort of step hasn't been checked against measurements. Where 17 of our saddles' energies from the gas were set against experiments, mostly for small molecules on silicon and metals, r²SCAN+rVV10 was off by 0.38 eV on average (70% of their mean size), and too low in 16. On the same structures the error was 0.30 eV (55%) in rev-vdW-DF2, 0.28 eV (51%) in RPBE. These checks, and any counts of repeated searches, are from calculations in our DFT code, another code. On our DFT code's structures for 81 cases, VASP's barriers and energies differed from that code's by a mean 0.016 eV in r²SCAN+rVV10 (1.4% of their mean size), by 0.009 eV or less in HSE06-D3(BJ) and RPBE (under 1%), and by 0.031 eV in rev-vdW-DF2 (3%). In the 38 quickest of 64 cases that were repeated whole, r²SCAN+rVV10's values differed by a median 0.013 eV (1%). But three of those searches ended with another path or site, and had values up to fourfold, or 1.5 eV, apart. RPBE has no dispersion term, so can put a state that dispersion binds, as it does a large adsorbed molecule, far too high. The methods' agreement is therefore also counted without it. A value “on a cluster” is a hybrid's on the slab, corrected to the named method on a cluster that is cut from it, and so isn't independent of that hybrid's."}, {"for": ["amorphous InGaZnO₄ with 6.9 OH per nm²", "hydroxylated α-Al₂O₃(0001), with 15.3 bridging OH per nm²"], "about": "Plane-wave PAW DFT on slabs in VASP 6.6.1, with no zero-point terms. A learned potential proposed the structures, r²SCAN+rVV10 converged them, and any other method is a single point on those. This sort of step missed our check against measurements. Against 4 measured apparent activation energies, of silanes with silica's OH and of water with Al–CH₃, with zero-point terms added, r²SCAN+rVV10 was off by 0.27 eV on average (31% of their mean size), and too low in 2. On the same structures the error was 0.26 eV (30%) in HSE06-D3(BJ), 0.28 eV (33%) in rev-vdW-DF2, 0.48 eV (56%) in RPBE. Of 5 differences over 0.3 eV between those cases, r²SCAN+rVV10 had the right sign in 3, and was off by 0.45 eV (55%) on average. One reference was measured in supercritical CO₂, and one is our slope through two measured rates. No barrier of a metal precursor, or on a nitride, was checked. As a rough test of energies, one molecule's ligand exchanges in r²SCAN+rVV10 released this share of a whole cycle's measured heat, which includes the film's condensation: 72% for Al₂O₃. These checks, and any counts of repeated searches, are from calculations in our DFT code, another code. On our DFT code's structures for 81 cases, VASP's barriers and energies differed from that code's by a mean 0.016 eV in r²SCAN+rVV10 (1.4% of their mean size), by 0.009 eV or less in HSE06-D3(BJ) and RPBE (under 1%), and by 0.031 eV in rev-vdW-DF2 (3%). In the 38 quickest of 64 cases that were repeated whole, r²SCAN+rVV10's values differed by a median 0.013 eV (1%). But three of those searches ended with another path or site, and had values up to fourfold, or 1.5 eV, apart. RPBE has no dispersion term, so can put a state that dispersion binds, as it does a large adsorbed molecule, far too high. The methods' agreement is therefore also counted without it."}, {"for": ["α-cristobalite SiO₂(101) with 4.9 single silanols per nm²", "β-Si₃N₄(0001) with 6.0 NH₂ and 6.0 NH per nm²"], "about": "Plane-wave PAW DFT on slabs in VASP 6.6.1, with no zero-point terms. A learned potential proposed the structures, r²SCAN+rVV10 converged them, and any other method is a single point on those. This sort of step missed our check against measurements. Against 4 measured apparent activation energies, of silanes with silica's OH and of water with Al–CH₃, with zero-point terms added, r²SCAN+rVV10 was off by 0.27 eV on average (31% of their mean size), and too low in 2. On the same structures the error was 0.26 eV (30%) in HSE06-D3(BJ), 0.28 eV (33%) in rev-vdW-DF2, 0.48 eV (56%) in RPBE. Of 5 differences over 0.3 eV between those cases, r²SCAN+rVV10 had the right sign in 3, and was off by 0.45 eV (55%) on average. One reference was measured in supercritical CO₂, and one is our slope through two measured rates. No barrier of a metal precursor, or on a nitride, was checked. As a rough test of energies, one molecule's ligand exchanges in r²SCAN+rVV10 released this share of a whole cycle's measured heat, which includes the film's condensation: 72% for Al₂O₃. These checks, and any counts of repeated searches, are from calculations in our DFT code, another code. On our DFT code's structures for 81 cases, VASP's barriers and energies differed from that code's by a mean 0.016 eV in r²SCAN+rVV10 (1.4% of their mean size), by 0.009 eV or less in HSE06-D3(BJ) and RPBE (under 1%), and by 0.031 eV in rev-vdW-DF2 (3%). In the 38 quickest of 64 cases that were repeated whole, r²SCAN+rVV10's values differed by a median 0.013 eV (1%). But three of those searches ended with another path or site, and had values up to fourfold, or 1.5 eV, apart. RPBE has no dispersion term, so can put a state that dispersion binds, as it does a large adsorbed molecule, far too high. The methods' agreement is therefore also counted without it. A value “on a cluster” is a hybrid's on the slab, corrected to the named method on a cluster that is cut from it, and so isn't independent of that hybrid's."}], "members": [{"member": "Si(100)-(2×1), with one H on each dimer atom", "note": "Its own record lists a doubt.", "r²SCAN+rVV10": -0.33, "HSE06-D3(BJ)": -0.43, "rev-vdW-DF2": -0.39, "RPBE": 0.87, "ωB97M-V on a cluster": -0.15}, {"member": "amorphous InGaZnO₄ with 6.9 OH per nm²", "note": "Its own record lists a doubt. It lies at whichever site of one amorphous patch its own search chose, so a difference from another member can be that of their sites.", "r²SCAN+rVV10": -1.58, "HSE06-D3(BJ)": -1.42, "rev-vdW-DF2": -1.31, "RPBE": 1.05}, {"member": "hydroxylated α-Al₂O₃(0001), with 15.3 bridging OH per nm²", "note": "Its own record lists a doubt. Its saddle is very loose, or another motion's.", "r²SCAN+rVV10": -0.6, "HSE06-D3(BJ)": -0.65, "rev-vdW-DF2": -0.58, "RPBE": 1.6}, {"member": "α-cristobalite SiO₂(101) with 4.9 single silanols per nm²", "note": "A path with no barrier was found."}, {"member": "β-Si₃N₄(0001) with 6.0 NH₂ and 6.0 NH per nm²", "note": "Its own record lists a doubt.", "r²SCAN+rVV10": 0.13, "HSE06-D3(BJ)": 0.16, "rev-vdW-DF2": 0.25, "RPBE": 2.15, "ωB97M-V on a cluster": 0.25}], "agreement": {"margin": 0.03, "all methods but RPBE and ωB97M-V on a cluster": {"on_each_member's_sign": {"agree": 4, "disagree": 0}, "on_each_pair's_order": {"agree": 6, "disagree": 0}}, "all methods": {"on_each_member's_sign": {"agree": 1, "disagree": 3}, "on_each_pair's_order": {"agree": 4, "disagree": 2}}, "HSE06-D3(BJ) against r²SCAN+rVV10": {"on_each_member's_sign": {"agree": 4, "disagree": 0}, "on_each_pair's_order": {"agree": 6, "disagree": 0}, "mean_difference": 0.01, "mean_absolute_difference_as_percent_of_the_mean_size": 12.9, "mean_absolute_difference_in_changes_between_members_as_percent_of_their_mean_size": 15.9}, "rev-vdW-DF2 against r²SCAN+rVV10": {"on_each_member's_sign": {"agree": 4, "disagree": 0}, "on_each_pair's_order": {"agree": 6, "disagree": 0}, "mean_difference": 0.0875, "mean_absolute_difference_as_percent_of_the_mean_size": 17.8, "mean_absolute_difference_in_changes_between_members_as_percent_of_their_mean_size": 20.2}, "RPBE against r²SCAN+rVV10": {"on_each_member's_sign": {"agree": 1, "disagree": 3}, "on_each_pair's_order": {"agree": 4, "disagree": 2}, "mean_difference": 2.01, "mean_absolute_difference_as_percent_of_the_mean_size": 304.9, "mean_absolute_difference_in_changes_between_members_as_percent_of_their_mean_size": 82.8}, "ωB97M-V on a cluster against r²SCAN+rVV10": {"on_each_member's_sign": {"agree": 2, "disagree": 0}, "on_each_pair's_order": {"agree": 1, "disagree": 0}, "mean_difference": 0.15, "mean_absolute_difference_as_percent_of_the_mean_size": 65.2, "mean_absolute_difference_in_changes_between_members_as_percent_of_their_mean_size": 13.0}}}, {"quantity": "the adsorption energy, in eV", "methods_and_checks": [{"for": ["Si(100)-(2×1), with one H on each dimer atom"], "about": "Plane-wave PAW DFT on slabs in VASP 6.6.1, with no zero-point terms. A learned potential proposed the structures, r²SCAN+rVV10 converged them, and any other method is a single point on those. This sort of step hasn't been checked against measurements. Where 17 of our saddles' energies from the gas were set against experiments, mostly for small molecules on silicon and metals, r²SCAN+rVV10 was off by 0.38 eV on average (70% of their mean size), and too low in 16. On the same structures the error was 0.30 eV (55%) in rev-vdW-DF2, 0.28 eV (51%) in RPBE. These checks, and any counts of repeated searches, are from calculations in our DFT code, another code. On our DFT code's structures for 81 cases, VASP's barriers and energies differed from that code's by a mean 0.016 eV in r²SCAN+rVV10 (1.4% of their mean size), by 0.009 eV or less in HSE06-D3(BJ) and RPBE (under 1%), and by 0.031 eV in rev-vdW-DF2 (3%). In the 38 quickest of 64 cases that were repeated whole, r²SCAN+rVV10's values differed by a median 0.013 eV (1%). But three of those searches ended with another path or site, and had values up to fourfold, or 1.5 eV, apart. RPBE has no dispersion term, so can put a state that dispersion binds, as it does a large adsorbed molecule, far too high. The methods' agreement is therefore also counted without it. A value “on a cluster” is a hybrid's on the slab, corrected to the named method on a cluster that is cut from it, and so isn't independent of that hybrid's."}, {"for": ["amorphous InGaZnO₄ with 6.9 OH per nm²", "hydroxylated α-Al₂O₃(0001), with 15.3 bridging OH per nm²"], "about": "Plane-wave PAW DFT on slabs in VASP 6.6.1, with no zero-point terms. A learned potential proposed the structures, r²SCAN+rVV10 converged them, and any other method is a single point on those. This sort of step missed our check against measurements. Against 4 measured apparent activation energies, of silanes with silica's OH and of water with Al–CH₃, with zero-point terms added, r²SCAN+rVV10 was off by 0.27 eV on average (31% of their mean size), and too low in 2. On the same structures the error was 0.26 eV (30%) in HSE06-D3(BJ), 0.28 eV (33%) in rev-vdW-DF2, 0.48 eV (56%) in RPBE. Of 5 differences over 0.3 eV between those cases, r²SCAN+rVV10 had the right sign in 3, and was off by 0.45 eV (55%) on average. One reference was measured in supercritical CO₂, and one is our slope through two measured rates. No barrier of a metal precursor, or on a nitride, was checked. As a rough test of energies, one molecule's ligand exchanges in r²SCAN+rVV10 released this share of a whole cycle's measured heat, which includes the film's condensation: 72% for Al₂O₃. These checks, and any counts of repeated searches, are from calculations in our DFT code, another code. On our DFT code's structures for 81 cases, VASP's barriers and energies differed from that code's by a mean 0.016 eV in r²SCAN+rVV10 (1.4% of their mean size), by 0.009 eV or less in HSE06-D3(BJ) and RPBE (under 1%), and by 0.031 eV in rev-vdW-DF2 (3%). In the 38 quickest of 64 cases that were repeated whole, r²SCAN+rVV10's values differed by a median 0.013 eV (1%). But three of those searches ended with another path or site, and had values up to fourfold, or 1.5 eV, apart. RPBE has no dispersion term, so can put a state that dispersion binds, as it does a large adsorbed molecule, far too high. The methods' agreement is therefore also counted without it."}, {"for": ["α-cristobalite SiO₂(101) with 4.9 single silanols per nm²", "β-Si₃N₄(0001) with 6.0 NH₂ and 6.0 NH per nm²"], "about": "Plane-wave PAW DFT on slabs in VASP 6.6.1, with no zero-point terms. A learned potential proposed the structures, r²SCAN+rVV10 converged them, and any other method is a single point on those. This sort of step missed our check against measurements. Against 4 measured apparent activation energies, of silanes with silica's OH and of water with Al–CH₃, with zero-point terms added, r²SCAN+rVV10 was off by 0.27 eV on average (31% of their mean size), and too low in 2. On the same structures the error was 0.26 eV (30%) in HSE06-D3(BJ), 0.28 eV (33%) in rev-vdW-DF2, 0.48 eV (56%) in RPBE. Of 5 differences over 0.3 eV between those cases, r²SCAN+rVV10 had the right sign in 3, and was off by 0.45 eV (55%) on average. One reference was measured in supercritical CO₂, and one is our slope through two measured rates. No barrier of a metal precursor, or on a nitride, was checked. As a rough test of energies, one molecule's ligand exchanges in r²SCAN+rVV10 released this share of a whole cycle's measured heat, which includes the film's condensation: 72% for Al₂O₃. These checks, and any counts of repeated searches, are from calculations in our DFT code, another code. On our DFT code's structures for 81 cases, VASP's barriers and energies differed from that code's by a mean 0.016 eV in r²SCAN+rVV10 (1.4% of their mean size), by 0.009 eV or less in HSE06-D3(BJ) and RPBE (under 1%), and by 0.031 eV in rev-vdW-DF2 (3%). In the 38 quickest of 64 cases that were repeated whole, r²SCAN+rVV10's values differed by a median 0.013 eV (1%). But three of those searches ended with another path or site, and had values up to fourfold, or 1.5 eV, apart. RPBE has no dispersion term, so can put a state that dispersion binds, as it does a large adsorbed molecule, far too high. The methods' agreement is therefore also counted without it. A value “on a cluster” is a hybrid's on the slab, corrected to the named method on a cluster that is cut from it, and so isn't independent of that hybrid's."}], "members": [{"member": "Si(100)-(2×1), with one H on each dimer atom", "note": "Its own record lists a doubt.", "r²SCAN+rVV10": -0.67, "HSE06-D3(BJ)": -0.8, "rev-vdW-DF2": -0.69, "RPBE": 0.53, "ωB97M-V on a cluster": -0.75}, {"member": "amorphous InGaZnO₄ with 6.9 OH per nm²", "note": "Its own record lists a doubt. It lies at whichever site of one amorphous patch its own search chose, so a difference from another member can be that of their sites.", "r²SCAN+rVV10": -1.71, "HSE06-D3(BJ)": -1.65, "rev-vdW-DF2": -1.45, "RPBE": 0.77}, {"member": "hydroxylated α-Al₂O₃(0001), with 15.3 bridging OH per nm²", "note": "Its own record lists a doubt.", "r²SCAN+rVV10": -1.31, "HSE06-D3(BJ)": -1.41, "rev-vdW-DF2": -1.19, "RPBE": 0.66}, {"member": "α-cristobalite SiO₂(101) with 4.9 single silanols per nm²", "note": "Its own record lists a doubt.", "r²SCAN+rVV10": -1.4, "HSE06-D3(BJ)": -1.39, "rev-vdW-DF2": -1.33, "RPBE": 0.14, "ωB97M-V on a cluster": -1.36}, {"member": "β-Si₃N₄(0001) with 6.0 NH₂ and 6.0 NH per nm²", "note": "Its own record lists a doubt.", "r²SCAN+rVV10": -0.94, "HSE06-D3(BJ)": -0.97, "rev-vdW-DF2": -0.83, "RPBE": 0.5, "ωB97M-V on a cluster": -0.94}], "agreement": {"margin": 0.03, "all methods but RPBE and ωB97M-V on a cluster": {"on_each_member's_sign": {"agree": 5, "disagree": 0}, "on_each_pair's_order": {"agree": 9, "disagree": 0, "too_close_to_tell": 1}}, "all methods": {"on_each_member's_sign": {"agree": 0, "disagree": 5}, "on_each_pair's_order": {"agree": 2, "disagree": 6, "too_close_to_tell": 2}}, "HSE06-D3(BJ) against r²SCAN+rVV10": {"on_each_member's_sign": {"agree": 5, "disagree": 0}, "on_each_pair's_order": {"agree": 9, "disagree": 0, "too_close_to_tell": 1}, "mean_difference": -0.038, "mean_absolute_difference_as_percent_of_the_mean_size": 5.5, "mean_absolute_difference_in_changes_between_members_as_percent_of_their_mean_size": 19.3}, "rev-vdW-DF2 against r²SCAN+rVV10": {"on_each_member's_sign": {"agree": 5, "disagree": 0}, "on_each_pair's_order": {"agree": 10, "disagree": 0}, "mean_difference": 0.108, "mean_absolute_difference_as_percent_of_the_mean_size": 9.6, "mean_absolute_difference_in_changes_between_members_as_percent_of_their_mean_size": 24.0}, "RPBE against r²SCAN+rVV10": {"on_each_member's_sign": {"agree": 0, "disagree": 5}, "on_each_pair's_order": {"agree": 3, "disagree": 6, "too_close_to_tell": 1}, "mean_difference": 1.73, "mean_absolute_difference_as_percent_of_the_mean_size": 143.1, "mean_absolute_difference_in_changes_between_members_as_percent_of_their_mean_size": 121.7}, "ωB97M-V on a cluster against r²SCAN+rVV10": {"on_each_member's_sign": {"agree": 3, "disagree": 0}, "on_each_pair's_order": {"agree": 3, "disagree": 0}, "mean_difference": -0.0133, "mean_absolute_difference_as_percent_of_the_mean_size": 4.0, "mean_absolute_difference_in_changes_between_members_as_percent_of_their_mean_size": 16.4}}}, {"quantity": "the reaction energy, in eV", "methods_and_checks": [{"for": ["Si(100)-(2×1), with one H on each dimer atom"], "about": "Plane-wave PAW DFT on slabs in VASP 6.6.1, with no zero-point terms. A learned potential proposed the structures, r²SCAN+rVV10 converged them, and any other method is a single point on those. This sort of step hasn't been checked against measurements. Where 17 of our saddles' energies from the gas were set against experiments, mostly for small molecules on silicon and metals, r²SCAN+rVV10 was off by 0.38 eV on average (70% of their mean size), and too low in 16. On the same structures the error was 0.30 eV (55%) in rev-vdW-DF2, 0.28 eV (51%) in RPBE. These checks, and any counts of repeated searches, are from calculations in our DFT code, another code. On our DFT code's structures for 81 cases, VASP's barriers and energies differed from that code's by a mean 0.016 eV in r²SCAN+rVV10 (1.4% of their mean size), by 0.009 eV or less in HSE06-D3(BJ) and RPBE (under 1%), and by 0.031 eV in rev-vdW-DF2 (3%). In the 38 quickest of 64 cases that were repeated whole, r²SCAN+rVV10's values differed by a median 0.013 eV (1%). But three of those searches ended with another path or site, and had values up to fourfold, or 1.5 eV, apart. RPBE has no dispersion term, so can put a state that dispersion binds, as it does a large adsorbed molecule, far too high. The methods' agreement is therefore also counted without it. A value “on a cluster” is a hybrid's on the slab, corrected to the named method on a cluster that is cut from it, and so isn't independent of that hybrid's."}, {"for": ["amorphous InGaZnO₄ with 6.9 OH per nm²", "hydroxylated α-Al₂O₃(0001), with 15.3 bridging OH per nm²"], "about": "Plane-wave PAW DFT on slabs in VASP 6.6.1, with no zero-point terms. A learned potential proposed the structures, r²SCAN+rVV10 converged them, and any other method is a single point on those. This sort of step missed our check against measurements. Against 4 measured apparent activation energies, of silanes with silica's OH and of water with Al–CH₃, with zero-point terms added, r²SCAN+rVV10 was off by 0.27 eV on average (31% of their mean size), and too low in 2. On the same structures the error was 0.26 eV (30%) in HSE06-D3(BJ), 0.28 eV (33%) in rev-vdW-DF2, 0.48 eV (56%) in RPBE. Of 5 differences over 0.3 eV between those cases, r²SCAN+rVV10 had the right sign in 3, and was off by 0.45 eV (55%) on average. One reference was measured in supercritical CO₂, and one is our slope through two measured rates. No barrier of a metal precursor, or on a nitride, was checked. As a rough test of energies, one molecule's ligand exchanges in r²SCAN+rVV10 released this share of a whole cycle's measured heat, which includes the film's condensation: 72% for Al₂O₃. These checks, and any counts of repeated searches, are from calculations in our DFT code, another code. On our DFT code's structures for 81 cases, VASP's barriers and energies differed from that code's by a mean 0.016 eV in r²SCAN+rVV10 (1.4% of their mean size), by 0.009 eV or less in HSE06-D3(BJ) and RPBE (under 1%), and by 0.031 eV in rev-vdW-DF2 (3%). In the 38 quickest of 64 cases that were repeated whole, r²SCAN+rVV10's values differed by a median 0.013 eV (1%). But three of those searches ended with another path or site, and had values up to fourfold, or 1.5 eV, apart. RPBE has no dispersion term, so can put a state that dispersion binds, as it does a large adsorbed molecule, far too high. The methods' agreement is therefore also counted without it."}, {"for": ["α-cristobalite SiO₂(101) with 4.9 single silanols per nm²", "β-Si₃N₄(0001) with 6.0 NH₂ and 6.0 NH per nm²"], "about": "Plane-wave PAW DFT on slabs in VASP 6.6.1, with no zero-point terms. A learned potential proposed the structures, r²SCAN+rVV10 converged them, and any other method is a single point on those. This sort of step missed our check against measurements. Against 4 measured apparent activation energies, of silanes with silica's OH and of water with Al–CH₃, with zero-point terms added, r²SCAN+rVV10 was off by 0.27 eV on average (31% of their mean size), and too low in 2. On the same structures the error was 0.26 eV (30%) in HSE06-D3(BJ), 0.28 eV (33%) in rev-vdW-DF2, 0.48 eV (56%) in RPBE. Of 5 differences over 0.3 eV between those cases, r²SCAN+rVV10 had the right sign in 3, and was off by 0.45 eV (55%) on average. One reference was measured in supercritical CO₂, and one is our slope through two measured rates. No barrier of a metal precursor, or on a nitride, was checked. As a rough test of energies, one molecule's ligand exchanges in r²SCAN+rVV10 released this share of a whole cycle's measured heat, which includes the film's condensation: 72% for Al₂O₃. These checks, and any counts of repeated searches, are from calculations in our DFT code, another code. On our DFT code's structures for 81 cases, VASP's barriers and energies differed from that code's by a mean 0.016 eV in r²SCAN+rVV10 (1.4% of their mean size), by 0.009 eV or less in HSE06-D3(BJ) and RPBE (under 1%), and by 0.031 eV in rev-vdW-DF2 (3%). In the 38 quickest of 64 cases that were repeated whole, r²SCAN+rVV10's values differed by a median 0.013 eV (1%). But three of those searches ended with another path or site, and had values up to fourfold, or 1.5 eV, apart. RPBE has no dispersion term, so can put a state that dispersion binds, as it does a large adsorbed molecule, far too high. The methods' agreement is therefore also counted without it. A value “on a cluster” is a hybrid's on the slab, corrected to the named method on a cluster that is cut from it, and so isn't independent of that hybrid's."}], "members": [{"member": "Si(100)-(2×1), with one H on each dimer atom", "note": "Its own record lists a doubt.", "r²SCAN+rVV10": -1.12, "HSE06-D3(BJ)": -1.39, "rev-vdW-DF2": -1.15, "RPBE": -0.22}, {"member": "amorphous InGaZnO₄ with 6.9 OH per nm²", "note": "Its own record lists a doubt. It lies at whichever site of one amorphous patch its own search chose, so a difference from another member can be that of their sites.", "r²SCAN+rVV10": -2.27, "HSE06-D3(BJ)": -2.14, "rev-vdW-DF2": -2.0, "RPBE": -0.67}, {"member": "hydroxylated α-Al₂O₃(0001), with 15.3 bridging OH per nm²", "note": "Its own record lists a doubt.", "r²SCAN+rVV10": -1.41, "HSE06-D3(BJ)": -1.55, "rev-vdW-DF2": -1.3, "RPBE": 0.21}, {"member": "α-cristobalite SiO₂(101) with 4.9 single silanols per nm²", "note": "Its own record lists a doubt.", "r²SCAN+rVV10": -1.65, "HSE06-D3(BJ)": -1.68, "rev-vdW-DF2": -1.55, "RPBE": -0.49}, {"member": "β-Si₃N₄(0001) with 6.0 NH₂ and 6.0 NH per nm²", "note": "Its own record lists a doubt.", "r²SCAN+rVV10": -0.71, "HSE06-D3(BJ)": -0.84, "rev-vdW-DF2": -0.6, "RPBE": 0.34}], "agreement": {"margin": 0.03, "all methods but RPBE": {"on_each_member's_sign": {"agree": 5, "disagree": 0}, "on_each_pair's_order": {"agree": 10, "disagree": 0}}, "all methods": {"on_each_member's_sign": {"agree": 3, "disagree": 2}, "on_each_pair's_order": {"agree": 9, "disagree": 1}}, "HSE06-D3(BJ) against r²SCAN+rVV10": {"on_each_member's_sign": {"agree": 5, "disagree": 0}, "on_each_pair's_order": {"agree": 10, "disagree": 0}, "mean_difference": -0.088, "mean_absolute_difference_as_percent_of_the_mean_size": 9.8, "mean_absolute_difference_in_changes_between_members_as_percent_of_their_mean_size": 24.9}, "rev-vdW-DF2 against r²SCAN+rVV10": {"on_each_member's_sign": {"agree": 5, "disagree": 0}, "on_each_pair's_order": {"agree": 10, "disagree": 0}, "mean_difference": 0.112, "mean_absolute_difference_as_percent_of_the_mean_size": 8.7, "mean_absolute_difference_in_changes_between_members_as_percent_of_their_mean_size": 16.7}, "RPBE against r²SCAN+rVV10": {"on_each_member's_sign": {"agree": 3, "disagree": 2}, "on_each_pair's_order": {"agree": 9, "disagree": 1}, "mean_difference": 1.27, "mean_absolute_difference_as_percent_of_the_mean_size": 88.4, "mean_absolute_difference_in_changes_between_members_as_percent_of_their_mean_size": 54.5}}}]}